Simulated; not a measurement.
{"material": "TiNi on SiGe(110)", "family": "metallic compounds on silicon and germanium", "design": {"semiconductor": "SiGe", "face": "(110)", "contact": "TiNi"}, "name": "TiNi on SiGe(110)", "semiconductor": "SiGe", "semiconductor_face": "(110)", "contact": "TiNi", "contact_structure": "relaxed from COD 9010010", "contact_space_group": "P2_1/m", "spin": "none, so any magnetic order is left out", "terminating_element": null, "segregated_element": null, "method": "Periodic cells of alternating semiconductor and contact, each with two interfaces and its own orientation of the contact, which takes the strain. The learned potential PET-MAD chose each cell's endings and arrangement. Our DFT code then relaxed all but the semiconductor's middle in r²SCAN (PAW, 480 eV). A barrier joins r²SCAN's Fermi level to the bulk's HSE06 band edges through the electrostatic potential in that middle, with spin–orbit coupling in the valence edge. It and the interface energy are means of the cell's two interfaces. The interface energy is against the bulk semiconductor and the strained contact, whose strain energy is the learned potential's, at the chemical potentials given, and against the pure element for any added atoms. A relaxation has settled once its forces are under 0.12 eV/Å and the next step promises under 0.03 eV, or once they are under 0.35 eV/Å and two steps have gained under 0.03 eV.", "check_against_measurements": {"summary": "This method failed its comparison with measurements on such contacts. Against published barriers of 12 compound contacts on Si and Ge, half of them sputtered nitrides and most with one reading, it was 0.30 eV off (root mean square). The difference between two contacts was 0.36 eV off, which is worse than the 0.26 eV of predicting none, and had the right sign in only 7 of 18 pairs that differ by 0.2 eV or more. Three of the nitrides, including the worst miss, had an amorphous layer at the interface, which the calculation lacks, but it fails without them too. SiGe and interface energies are unchecked. So these values are this method's, and aren't known to be a real contact's.", "properties": {}}, "notes": ["every interface is clean and at 0 K; the search lets the outer 3 to 4 Å of each crystal mix, which for a reactive metal can take up most or all of the contact, as that may be only 11 Å thick", "the search is short and can miss the lowest arrangement, and the barriers have no image lowering or band bending", "the k-mesh is shifted to leave out the zone's centre, so states at a band's very edge aren't sampled; a negative barrier means that the Fermi level lies in the band, and its size is rough", "VASP supplied the band edges' small steps from the k-mesh to the true extrema, and the spin–orbit shift", "SiGe is an ordered crystal, which stands for the alloy with equal parts"], "caution": "Some of these results are doubtful; see the notes after them.", "electron_barrier_eV": 0.58, "hole_barrier_eV": 0.46, "hse06_band_gap_eV": 1.03, "interface_energy_J_per_m2": -0.16, "values_are": "means over the cells", "cells_without_a_result": 0, "barrier_standard_error_eV": 0.14, "barrier_standard_error_is": "from the 0.14 eV by which such a contact's cells usually scatter", "chemical_potentials_against_the_elements_eV": {"Si": 0.01, "Ge": 0.01, "Ti": -0.41, "Ni": -0.41}, "cells": [{"contact_face": "(001)", "contact_strains_percent": [-1.4, -4.6], "area_angstrom2": 43.5, "formula": "Ge27Ni24Si29Ti24", "electron_barrier_eV": 0.58, "hole_barrier_eV": 0.46, "interface_energy_J_per_m2": -0.16, "k_mesh": [4, 4, 1], "largest_force_eV_per_angstrom": 0.097, "relaxation_settled": true, "thickest_mixed_layer_angstrom": 2.6, "contact_atoms": 48, "contact_atoms_over_3.6_angstrom_from_the_semiconductors": 24, "structure_from_the_learned_potential": {"lattice_angstrom": [[3.921, 5.545, 0.0], [-3.921, 5.545, 0.0], [-1.341, 3.5, 40.338]], "species": ["Ti", "Ti", "Ti", "Ti", "Ni", "Ni", "Ni", "Ni", "Si", "Ni", "Ni", "Ni", "Si", "Si", "Si", "Ti", "Ge", "Ge", "Ni", "Ti", "Si", "Ge", "Si", "Ge", "Ge", "Si", "Ge", "Si", "Si", "Si", "Ge", "Ge", "Si", "Si", "Ge", "Ge", "Si", "Si", "Ge", "Ge", "Si", "Si", "Ge", "Ge", "Si", "Si", "Ge", "Ge", "Si", "Si", "Ge", "Ge", "Si", "Si", "Ge", "Ge", "Ge", "Ge", "Si", "Si", "Si", "Si", "Ge", "Ge", "Ge", "Si", "Ti", "Ti", "Ge", "Si", "Si", "Ge", "Ti", "Ti", "Ti", "Ti", "Ni", "Ni", "Ni", "Ni", "Ni", "Ni", "Ni", "Ni", "Ti", "Ti", "Ti", "Ti", "Ti", "Ti", "Ti", "Ti", "Ni", "Ni", "Ni", "Ni", "Ni", "Ni", "Ni", "Ni", "Ti", "Ti", "Ti", "Ti"], "cartesian_positions_angstrom": [[1.306, 6.021, -15.908], [-2.651, 6.005, -15.903], [1.439, 8.788, -15.838], [1.15, 3.235, -15.8], [3.26, 4.505, -15.249], [-0.707, 7.446, -15.164], [-0.646, 1.57, -15.196], [-0.683, 5.009, -15.173], [-0.663, 3.306, -13.814], [1.288, 4.652, -13.542], [1.366, 7.385, -13.486], [-2.628, 4.541, -13.418], [-0.656, 8.768, -13.397], [3.206, 5.824, -13.35], [-0.583, 6.085, -13.148], [1.114, 1.884, -12.674], [-1.298, 3.093, -11.479], [1.823, 4.139, -11.254], [-1.797, 5.431, -11.182], [0.041, 7.866, -11.148], [0.019, 10.721, -10.153], [-2.279, 7.319, -9.968], [0.098, 5.352, -9.973], [2.13, 6.853, -9.704], [0.02, 9.662, -7.932], [-2.001, 8.334, -7.825], [0.007, 4.23, -7.822], [-1.907, 2.773, -7.806], [-3.924, 5.5, -5.929], [0.005, 5.578, -5.864], [-1.98, 6.913, -5.885], [1.987, 6.927, -5.865], [-1.96, 8.317, -3.921], [-1.96, 2.772, -3.921], [0.0, 9.703, -3.921], [0.0, 4.158, -3.921], [0.0, 0.0, -1.96], [0.0, 5.545, -1.96], [-1.96, 6.931, -1.96], [1.96, 6.931, -1.96], [-1.96, 8.317, 0.0], [-1.96, 2.772, 0.0], [0.0, 9.703, 0.0], [0.0, 4.158, 0.0], [-3.921, 5.545, 1.96], [0.0, 5.545, 1.96], [-1.96, 6.931, 1.96], [1.96, 6.931, 1.96], [1.96, 2.772, 3.921], [-1.96, 2.772, 3.921], [0.0, 9.703, 3.921], [0.0, 4.158, 3.921], [-3.915, 5.548, 5.876], [-0.013, 5.557, 5.865], [-1.966, 6.947, 5.897], [1.96, 6.928, 5.902], [-0.02, 4.139, 7.791], [0.012, 9.665, 7.807], [-1.972, 8.324, 7.88], [1.962, 8.26, 7.917], [-0.062, 5.524, 9.733], [0.055, 11.016, 9.77], [-1.976, 7.053, 9.895], [1.965, 6.962, 9.968], [-0.749, 3.929, 11.435], [0.656, 9.571, 11.563], [-0.054, 6.931, 11.953], [-0.011, 1.31, 11.98], [1.9, 5.372, 13.121], [-1.986, 5.527, 13.242], [-2.003, 8.015, 13.34], [1.918, 7.915, 13.414], [-0.05, 9.55, 14.244], [-0.033, 3.987, 14.29], [-0.096, 6.765, 14.987], [0.014, 1.217, 14.989], [-1.999, 5.181, 15.51], [1.913, 5.328, 15.538], [-1.994, 8.353, 15.592], [1.91, 8.233, 15.657], [-0.035, 10.794, 17.01], [-0.053, 5.289, 17.029], [-0.031, 2.692, 17.072], [-0.056, 8.203, 17.096], [-2.02, 6.75, 17.597], [1.935, 6.748, 17.65], [1.912, 3.999, 17.808], [-2.002, 3.989, 17.817], [-0.032, 2.627, 19.708], [-0.054, 5.402, 19.665], [-0.059, 8.169, 19.706], [-0.036, 10.942, 19.663], [-2.005, 3.996, 20.346], [-2.007, 6.778, 20.28], [1.914, 4.059, 20.357], [1.915, 6.774, 20.307], [-0.039, 1.232, 21.906], [-0.047, 4.022, 21.909], [-0.056, 6.778, 21.91], [-0.047, 9.578, 21.905], [1.908, 8.15, 22.525], [-2.005, 5.389, 22.481], [-2.004, 8.174, 22.492], [1.907, 5.411, 22.595]]}, "structure_relaxed_in_r2scan": {"lattice_angstrom": [[3.921, 5.545, 0.0], [-3.921, 5.545, 0.0], [-1.341, 3.568, 40.284]], "species": ["Ti", "Ti", "Ti", "Ti", "Ni", "Ni", "Ni", "Ni", "Si", "Ni", "Ni", "Ni", "Si", "Si", "Si", "Ti", "Ge", "Ge", "Ni", "Ti", "Si", "Ge", "Si", "Ge", "Ge", "Si", "Ge", "Si", "Si", "Si", "Ge", "Ge", "Si", "Si", "Ge", "Ge", "Si", "Si", "Ge", "Ge", "Si", "Si", "Ge", "Ge", "Si", "Si", "Ge", "Ge", "Si", "Si", "Ge", "Ge", "Si", "Si", "Ge", "Ge", "Ge", "Ge", "Si", "Si", "Si", "Si", "Ge", "Ge", "Ge", "Si", "Ti", "Ti", "Ge", "Si", "Si", "Ge", "Ti", "Ti", "Ti", "Ti", "Ni", "Ni", "Ni", "Ni", "Ni", "Ni", "Ni", "Ni", "Ti", "Ti", "Ti", "Ti", "Ti", "Ti", "Ti", "Ti", "Ni", "Ni", "Ni", "Ni", "Ni", "Ni", "Ni", "Ni", "Ti", "Ti", "Ti", "Ti"], "cartesian_positions_angstrom": [[1.319, 6.013, -15.892], [-2.651, 5.997, -15.791], [1.392, 8.758, -15.784], [1.197, 3.231, -15.709], [3.27, 4.534, -15.252], [-0.704, 7.453, -15.216], [-0.643, 1.619, -15.183], [-0.665, 4.995, -15.208], [-0.685, 3.338, -13.79], [1.287, 4.675, -13.5], [1.338, 7.368, -13.476], [-2.639, 4.486, -13.387], [-0.68, 8.761, -13.423], [3.231, 5.824, -13.33], [-0.644, 6.092, -13.183], [1.105, 1.93, -12.746], [-1.315, 3.1, -11.453], [1.875, 4.128, -11.216], [-1.786, 5.438, -11.153], [0.022, 7.784, -11.176], [0.026, 10.746, -10.129], [-2.298, 7.341, -9.987], [0.12, 5.323, -9.97], [2.127, 6.861, -9.693], [0.011, 9.679, -7.917], [-1.998, 8.33, -7.825], [0.014, 4.23, -7.81], [-1.913, 2.777, -7.788], [-3.918, 5.511, -5.912], [0.004, 5.575, -5.856], [-1.975, 6.918, -5.882], [1.98, 6.927, -5.853], [-1.96, 8.317, -3.921], [-1.96, 2.772, -3.921], [0.0, 9.703, -3.921], [0.0, 4.158, -3.921], [0.0, 0.0, -1.96], [0.0, 5.545, -1.96], [-1.96, 6.931, -1.96], [1.96, 6.931, -1.96], [-1.96, 8.317, 0.0], [-1.96, 2.772, 0.0], [0.0, 9.703, 0.0], [0.0, 4.158, 0.0], [-3.921, 5.545, 1.96], [0.0, 5.545, 1.96], [-1.96, 6.931, 1.96], [1.96, 6.931, 1.96], [1.96, 2.772, 3.921], [-1.96, 2.772, 3.921], [0.0, 9.703, 3.921], [0.0, 4.158, 3.921], [-3.918, 5.539, 5.872], [-0.016, 5.544, 5.863], [-1.968, 6.94, 5.891], [1.954, 6.916, 5.891], [-0.034, 4.11, 7.777], [0.01, 9.643, 7.789], [-1.977, 8.316, 7.867], [1.952, 8.229, 7.908], [-0.093, 5.519, 9.689], [0.057, 11.011, 9.736], [-1.985, 7.055, 9.903], [1.946, 6.878, 9.939], [-0.746, 4.011, 11.444], [0.668, 9.617, 11.545], [-0.016, 6.907, 11.985], [-0.032, 1.333, 11.993], [1.917, 5.358, 13.065], [-1.997, 5.55, 13.221], [-1.998, 8.07, 13.271], [1.924, 7.931, 13.426], [-0.048, 9.576, 14.204], [-0.026, 4.029, 14.213], [-0.097, 6.803, 15.016], [0.025, 1.258, 15.022], [-1.997, 5.246, 15.514], [1.922, 5.377, 15.541], [-1.995, 8.348, 15.558], [1.923, 8.252, 15.663], [-0.026, 10.862, 17.056], [-0.051, 5.337, 17.062], [-0.017, 2.712, 17.098], [-0.06, 8.245, 17.099], [-2.005, 6.788, 17.599], [1.925, 6.786, 17.62], [1.917, 4.03, 17.761], [-1.997, 4.017, 17.794], [-0.032, 2.614, 19.715], [-0.04, 5.394, 19.729], [-0.05, 8.157, 19.7], [-0.043, 10.938, 19.716], [-1.999, 3.984, 20.31], [-2.002, 6.774, 20.27], [1.914, 4.012, 20.307], [1.918, 6.777, 20.284], [-0.034, 1.214, 21.914], [-0.042, 3.988, 21.908], [-0.046, 6.799, 21.922], [-0.042, 9.551, 21.88], [1.924, 8.149, 22.489], [-1.983, 5.381, 22.451], [-2.009, 8.177, 22.461], [1.899, 5.393, 22.518]]}}], "notes_on_the_results": {"notes": ["in its cell the two crystals have mixed, so the interface isn't abrupt: the barrier there is that of the mixed layer found, and not of the contact's own crystal and face, and the interface energy includes the heat of that reaction, as far as this thin cell and short search let it go"]}, "run_times": ["structure search with the learned potential PET-MAD, 3 runs (104 to 157 atoms): 697 to 883 s each on 16 vCPUs (AMD EPYC).", "r²SCAN relaxation in our DFT code (104 atoms): 59 s on 16 vCPUs (AMD EPYC).", "r²SCAN single point in our DFT code (104 atoms): 243 s on 16 vCPUs (AMD EPYC)."]}